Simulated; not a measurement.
{"formula": "K3NaPd2F9", "space_group": "P-3m1", "property": "band gap", "method": {"name": "HSE06, without phonons or spin–orbit coupling", "program": "dft", "known_error": "In our one test on a magnet of a 4d or 5d metal HSE06's gap was about 2 eV wider than the measured one, and in 44 magnetic insulators of 3d metals it missed by 0.7 eV on average."}, "notes": ["Whether the gap is direct is judged in the zone of the magnetic cell, which is twice as large as the crystal's primitive cell and folds its bands.", "The remaining notes are on the crystal's structure and ground state.", "r²SCAN can choose the wrong magnetic order, or give one to a crystal that really has none."], "caution": "The crystal's structure or ground state is in some doubt; see the notes after the results.", "values": {"band_gap_eV": 1.32, "gap_type": "direct", "least_direct_gap_eV": 1.32}, "structure": {"cell": {"a": 5.969, "c": 7.308}, "sites": [["K", "1a", 0, 0, 0], ["K", "2d", "1/3", "2/3", 0.3517], ["Na", "1b", 0, 0, 0.5], ["Pd", "2d", "1/3", "2/3", 0.8365], ["F", "3e", 0.5, 0, 0], ["F", "6i", 0.1708, 0.8292, 0.6764]], "relaxed_in": "r²SCAN", "starting_structure": "a calculated one from the Alexandria database"}, "ground_state": {"method": "r²SCAN", "program": "dft", "energy_above_hull_meV_per_atom": 18, "band_gap_eV": 0.73, "magnetic_order": "antiferromagnetic"}, "notes_on_the_results": {"notes": ["The remaining notes are on the crystal's structure and ground state.", "In its magnetic order, a distortion strains the crystal by up to 1.8% and shifts atoms by up to 0.07 Å, which is averaged out in the structure that is given."]}, "run_times": {"this_property": ["HSE06 single point with band energies (30 atoms, 18 k-points, bands at 8 k-points, spin-polarised): 97 s on 16 vCPUs (Intel Xeon)."]}}